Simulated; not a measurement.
{"formula": "NaTi2Cl6", "space_group": "C2/m", "property": "band gap and magnetic moments under pressure", "method": {"name": "r²SCAN+U (U = 1.4 eV on Ti), from cells of slightly less and more volume with the shape and atoms relaxed, at 0 K", "program": "dft", "known_error": "In our tests of r²SCAN on nine mostly stiff crystals without moments, the gap's dE/d ln V was on average 1.0 eV from the measured one and its dE/dP 7 meV per GPa, though a soft crystal's error per GPa can be many times that, and those tests say nothing of a magnet's slopes."}, "notes": ["The remaining notes are on the crystal's structure and ground state.", "In our tests on five chlorides and bromides, the gap in r²SCAN with a U was up to 1.5 eV too narrow.", "r²SCAN+U can choose the wrong magnetic order, or give one to a crystal that really has none.", "With a U, an order of the d orbitals can distort a crystal far more than it really does."], "caution": "Some of these results are doubtful; see the notes after them.", "structure": {"cell": {"a": 6.411, "b": 10.788, "c": 6.236, "beta": 90.29}, "sites": [["Na", "2a", 0, 0, 0], ["Ti", "4h", 0, 0.3407, 0.5], ["Cl", "4i", 0.3585, 0, 0.741], ["Cl", "8j", 0.1734, 0.1746, 0.2795]], "relaxed_in": "r²SCAN+U (U = 1.4 eV on Ti)", "starting_structure": "a calculated one from the Alexandria database"}, "values": {"gap_slope_with_pressure_meV_per_GPa": 31.2, "gap_slope_with_log_volume_eV": -0.75, "least_direct_gap_slope_with_log_volume_eV": -0.82, "log_moment_slope_with_log_volume": 0.03, "hydrostatic_bulk_modulus_GPa": 24.0}, "ground_state": {"method": "r²SCAN+U", "program": "dft", "energy_above_hull_meV_per_atom": 0, "band_gap_eV": 0.59, "magnetic_order": "ferromagnetic", "kind_of_order_is_decided_in_this_method": false}, "notes_on_the_results": {"notes": ["With 2% less and more volume (steps of 0.02 in ln V), and the shape and atoms relaxed, in the same magnetic order, the pressure changes by +0.52 and −0.45 GPa, which is a bulk modulus of 24.0 GPa. Each 1% of volume changes a by 0.17%, b by 0.18% and c by 0.65%, and the angles too.", "The r²SCAN+U gap changes by +15 meV when squeezed and by −15 meV when stretched, so dE/d ln V is −0.75 eV and dE/dP is 31.2 meV per GPa.", "The least direct gap changes by +16 meV when squeezed and by −17 meV when stretched, so its dE/d ln V is −0.82 eV and its dE/dP is 34.2 meV per GPa.", "The integral of the spin density's size, which is 0.36 μB per atom, changes by −0.06% when squeezed and by +0.06% when stretched, so d ln m/d ln V is 0.03. The net moment doesn't change.", "A slope of under 1 eV in the volume is within the method's error, so even its sign is unsure.", "The remaining notes are on the crystal's structure and ground state.", "The crystal's relaxation began in space group P-31m with 9 atoms in the primitive cell, and didn't keep that symmetry.", "The magnetic order is undecided, since the lowest states are too close to rank with confidence."]}, "run_times": {"this_property": ["r²SCAN+U relaxation in a fixed cell, 7 runs (9 atoms, 180 k-points, spin-polarised): from 15 s (4 steps) to 32 s (5 steps) on 16 vCPUs, summing to 2.6 min.", "r²SCAN+U single point with band energies, 3 runs (9 atoms, 180 k-points, bands at 53 k-points, spin-polarised): 13 to 14 s each on 16 vCPUs (Intel Xeon), summing to 41 s.", "Together these used 52 vCPU-minutes."]}}